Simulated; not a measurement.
{"film": "NbSi2", "face": "NbSi₂(10-12)", "precursor": "NbI5", "co_reactants": ["Si2Cl6", "H2"], "about": "A calculated cycle of thermal atomic layer deposition (ALD), in growth on one face of the film itself, so it says nothing of nucleation on another material. Its values are calculated, and use a measurement only where they say so. The precursor and the process may never have been tried, and volatility wasn't calculated. * marks an adsorbed species, (g) a gas and (s) a solid. Formulas show which atoms are joined, and no multiple bonds.", "caveat": "In rev-vdW-DF2's tests of this slab with Cl, CO and an adatom, a finer k-mesh than the energies' moved an energy of adsorption by up to 0.006 eV (0.5%), a wider cell (where the site was the same) by 0.01 eV (1.0%), and more held layers by 0.03 eV (2.5%), where the percentages are of those energies' mean size.", "series": ["Thermal ALD on NbSi₂(10-12) with Si2Cl6 and then H2, in which the metal's precursor changes", "Thermal ALD on NbSi₂(10-12) from NbI5, in which the co-reactant changes", "Thermal ALD from NbI5 and Si2Cl6 and then H2, in which the film or its face changes"], "conditions": "NbI5 at 10 Pa for 2 s, then Si2Cl6 at 100 Pa for 10 s, then H2 at 100 Pa for 10 s, each followed by 5 s in vacuum.", "method": {"slab": "The slab was cut from the crystal at rev-vdW-DF2's lattice (a = 4.810, c = 6.607 Å), and is 7.6 Å thick, with its lowest 52% of atoms held and Si outermost. In rev-vdW-DF2 it had the lowest surface energy, by only 1 to 3%, of 24 endings of 6 low-index faces that aren't polar, each in its smallest cell, at chemical potentials midway between those of the film's equilibria with its two neighbouring solids.", "dft": "Plane-wave PAW DFT in our DFT code. Each adsorbed fragment and each step was calculated alone on a slab about 11 to 14 Å wide. Learned potentials proposed poses and paths, and rev-vdW-DF2 gave the structures and the adsorbates' harmonic vibrations. r²SCAN+rVV10, optB88-vdW and RPBE are single points on those. optB88-vdW is close kin to rev-vdW-DF2, so their agreement shows little. RPBE has no dispersion, and can leave a molecule unbound on those structures, which acts as a false barrier to its landing, so its kinetics means little for bulky precursors.", "network": "The steps were listed by rule: the loss of each ligand, the scissions of small fragments, chosen transfers of H and of ligands, and the ways to volatile products. A step outside that list may be faster. A metal complex or silane that any of our cycles doses is taken only in the pose in which it lands, even where a step makes it on the face. Some have a form that is lower by 0.2 to about 2 eV, so such a step can be far too slow.", "rates": "Harmonic transition-state theory, on the adsorbates' own modes less a saddle's lowest, with those under 50 cm⁻¹ raised to that, and ideal gases with their full entropy. There's no tunnelling, and equivalent paths count once. Diffusion and a molecule's landing in its adsorbed state are assumed to have no barrier. An atom joins or leaves a solid, with no barrier, as a bare adatom. On a flat face a lone one usually lies well above the solid, so the last ligand may leave more easily at a real step or island. A metal atom can also do so with one of the face's O, as at a kink, and in a further run with one halogen. Either can give etching, which may or may not be real. Where DFT's layers of a compound film's own elements, or of Al or Zn, gather into islands, atoms also pass straight between those and the solids, which can speed etching as well as growth, though a step's values are a lone adatom's. Other atoms first have to leave theirs.", "simulation": "Our own mean-field rate equations, with 15 sites a nm² and nothing fitted to measurements, ran from the clean face for up to 100 cycles. Residues can go on building up for thousands, so even a growth that isn't marked as still changing may later fall, or stop. By-products never return, one with a metal, Si or B but no C or H leaves no faster than its vapour pressure in that functional allows (where it isn't also a reactant, and the calculated solids and 100 Pa of O2 can make it up; RPBE's is often many powers of ten above the others', and can give false etching), and the face keeps its structure. In a cycle, residues stay on top and block the face, and a solid that their chemical potentials favour is only noted. The precursor was also run by itself, on the steps that all its cycles on this face share, and once more with its metal's carbides, nitrides, oxides and phosphides free to grow and one atomic layer of the film within reach. Any carbon of its own can also become graphite, with no barrier, in a third such run, and in no other. In those three its own O, and its N except on a nitride, are crowded as its other fragments are. No other solid has a surface of its own, so the model can miss the growth of an oxide that ends a real window. The cycles ended sooner only where they repeated exactly, or were very slow to integrate. Any others are marked as still changing if their deposit varied by over 5% plus 0.005 atoms a nm² in the last 30, unless they swing. A swing's mean can depend on the time steps. The metal and each calculated compound of the film's two elements can grow, with no barrier to nucleation or to mixing, though a bare metal atom reaches a compound only through its pure solid, and one atomic layer of the earlier film can react in each cycle, or in the whole of a reactant's run by itself. Many windows rest on that depth. Si or B that nothing takes up stays adsorbed, so its dose limits itself by assumption. Bare foreign adatoms that are under 1e-20 a site name no solid, unless the face also holds islands of them, or bare carbon chains.", "crowding": "A fragment's binding weakens as in DFT's layers of it, or of one with the same two or more atoms other than H, and steeply beyond the densest, which a small cell can make too sharp for a large ligand. Any other, and NH3, is raised by the layer's spreading pressure times its van der Waals footprint, and if it's volatile by at most its binding. Any attraction in DFT's layers is left out, unless single atoms gather into islands. A gas with a calculated vapour pressure counts as volatile above 1e-4 Pa, a sharp switch that can itself start or stop the growth. Only this cycle's own layers lend their curves, so another cycle on this face may crowd the same fragment differently. A molecule that may lie on top of the layer takes almost no room, so one that evaporates slowly can pile up past a layer. A metal complex's saddle is raised as its reactants are, and any other by the mean of its two sides. There are no hydrogen bonds between unlike species, so NH3 and H2O are hindered too much. In 5678 of our rev-vdW-DF2 calculations of a fragment or a saddle in a layer of another, made after this rule was chosen, the mean rise was 0.52 eV, and 0.80 eV by this rule, whose mean error was 0.50 eV (77% of the rises' mean size). 40% of those layers were of O, CO, Cl or F, and 75% on pure metals. A full layer can jam, since a step's products need their whole size in it, which can give a false lack of growth. Growth can be very sensitive to those sizes: making one residue 7% smaller cut one cycle's a hundredfold, and giving fragments that differ only in H their own sizes, in place of one, moved some onsets by over 200 K, in several functionals alike. The model also assumes that H crowds only H, that bare metal atoms crowd only each other, that a co-reactant's own O, N, halogen, Si, B, Al or Zn species crowd only each other (but for O beside a halide or oxide precursor), and that all the rest crowd each other. In DFT's layers those groups do crowd each other. The assumption stands in for a real layer's defects and for reactions on top of it, so the groups' amounts can add up to more than a real face holds. One further run has a single group."}, "checks_against_measurements": ["This model missed our pass mark against published processes (70% of each outcome right, and temperatures within 50 K, better than guessing their median and 75% in order). So did an earlier version, whose cases guided its changes. It ran at its own doses, on flat faces, and is fitted to no case, but wasn't built blind to any. Growth counted, self-limited or not, at any temperature that the paper tried, unless one foreign solid stayed favoured. The figures are rev-vdW-DF2's. Its new cases are too few for a pass. Of 6 processes that grew the metal, it grew it in 3, but all of those are just old cases with one more dose. In 6 that grew an oxide or a nitride, it grew no metal, but nothing else either. For 7 precursors, its temperatures of decomposition were a mean 219 K from the published ones (42% of the absolute temperature; +162 K with its sign), or 120 K (23%; +40 K) if their carbon can become graphite, against 85 K for guessing their median. Many of the published ones are only upper bounds, and one is disputed. On the old cases, which are no test of the changes, it grew the metal in 19 of the 24 that did (RPBE in 4, and rev-vdW-DF2 in 2 if every adsorbate crowds every other), and wrongly in 3 of the 11 that didn't. It was off by 78 K (16%; +58 K) in 18 lowest reported temperatures of growth, against 47 K for guessing, and by 267 K (50%; +255 K) in 8 of decomposition, or 126 K (24%; +37 K) with graphite, against 86 K. Temperatures outside 50 to 650 °C count as those ends, and without graphite 9 of the 15 precursors didn't decompose below 650 °C. Most of the processes that grew the metal burn the ligands of Ru, Rh or Ir, and none confirms the model's growth from a chloride, or of a silicide or an aluminide.", "Against the tabulated enthalpies of 26 whole reactions of 12 precursors (halides, carbonyls and RuO₄), for each molecule of precursor, the mean absolute error was 1.57 eV (47% of the mean size) in rev-vdW-DF2, 1.59 (47%) in r²SCAN+rVV10, 1.94 (57%) in optB88-vdW and 1.76 (52%) in RPBE. Every one was too far uphill in every method, so the methods' spread doesn't show this error. VASP repeated three of them in all but RPBE, and was a further 0.05 to 0.36 eV uphill (2% to 13% of the error). In rev-vdW-DF2, 93 differences between them of over 0.3 eV (5.1 on average) were 15% off, and 95% had the right sign. So rev-vdW-DF2 missed our pass mark (0.5 eV and 15%). For 3 that burn two precursors' ligands, the mean absolute error was 5.53 eV (8.9% of the mean size) in rev-vdW-DF2, 4.46 (7.1%) in r²SCAN+rVV10, 5.67 (9.1%) in optB88-vdW and 4.88 (7.8%) in RPBE. So rev-vdW-DF2 missed our pass mark (the same).", "Against 15 barriers of small molecules on Ru, Rh, Ir and NiAl, derived from measurements (three are those of functionals that match molecular beams, one of them RPBE), the mean absolute error was 0.41 eV (46% of the mean size) in rev-vdW-DF2, 0.50 (55%) in r²SCAN+rVV10, 0.35 (39%) in optB88-vdW and 0.16 (18%) in RPBE. On average rev-vdW-DF2 put the 7 from the gas 0.56 eV (77%) too low, the 5 splittings on the surface 0.29 eV (31%) too low and the 3 recombinations 0.28 eV (22%) too high. In rev-vdW-DF2, 29 differences between them of over 0.2 eV (0.87 on average) were 58% off, and 86% had the right sign. So rev-vdW-DF2 missed our pass mark (0.2 eV and 25%, with differences under 50% off and 85% right in sign). RPBE met it. Trends between faces are barely tested. No measured case had a halogen, a precursor or a large ligand, or was on Mo or a silicide.", "Against 9 binding energies of H, O and small molecules on Ru, Rh and Ir, derived from measurements, the mean absolute error was 0.33 eV (29% of the mean size) in rev-vdW-DF2, 0.49 (43%) in r²SCAN+rVV10, 0.33 (29%) in optB88-vdW and 0.29 (25%) in RPBE. In rev-vdW-DF2, all of them were too strong. RPBE's error is mostly that of NH₃ and two alkanes, which it binds too weakly or not at all. In rev-vdW-DF2, 7 differences between them of over 0.2 eV (0.61 on average) were 25% off, and 100% had the right sign. So rev-vdW-DF2 missed our pass mark (0.2 eV and 25%, with differences under 50% off and 85% right in sign). Trends between faces are barely tested. No measured case had a halogen, a precursor or a large ligand, or was on Mo or a compound."], "this_network": {"fragments": 52, "steps": {"with a saddle": 65, "with no saddle on their lowest proposed path": 2, "with an estimated top": 6, "dropped, since a fragment of theirs falls apart by itself": 1}, "layers": 8}, "how_steps_are_given": "Each functional's list is the reaction energy and the barrier (electronic, in eV), and log10 of the rate constant per second at 200, 300 and 400 °C. All are for the bare face, and count from reactants that lie apart, so crowding changes them. A rate is the constant times each reactant's coverage, and a landing's is for one site at its dose's pressure. The bonds and the prefactor are rev-vdW-DF2's, and the prefactor goes with the electronic barrier at 300 °C. The lists of fastest steps rank only scissions, chosen transfers and desorption, and not additions or most other reverse steps, which may be faster.", "cycle": {"simulation": "rev-vdW-DF2's at 400 °C", "outcome": "etching; a dose converts or removes nearly all of the main solid within reach, so the amounts may depend on that assumed depth", "route": "A closed route for one unit of film, which doesn't run at any useful rate. It's pieced together from the commonest steps in any of that simulation's cycles, with a preference for taking up a co-reactant and for ordinary by-products.", "net": {"reaction": "NbI5(g) + Si2Cl6(g) + 11/2 H2(g) → NbSi2(s) + 6 HCl(g) + 5 HI(g)", "electronic energy, and free energy at 200, 300 and 400 °C with each gas at 1 bar, in eV": {"rev-vdW-DF2": [6.0, 3.3, 2.78, 2.26], "r²SCAN+rVV10": [6.4, 3.7, 3.17, 2.66], "optB88-vdW": [6.91, 4.21, 3.69, 3.17], "RPBE": [5.48, 2.78, 2.25, 1.74]}, "agreement": "The functionals agree on the sign at 300 °C, where they differ by up to 1.44 eV, or 48% of its mean size.", "by_other_methods": {"about": "Enthalpy at 298 K, partly from measurement. The gases and the solid's free atoms are in each method, in Gaussians, with rev-vdW-DF2's vibrations. The atoms condense by their elements' measured enthalpies of sublimation (CRC Handbook, 2000), and a compound forms from its elements in rev-vdW-DF2. It has no spin–orbit coupling, whose lowering of a heavy atom would put deposition further downhill. No rate or simulation uses it. Against the tabulated enthalpies of 12 reductions of gaseous halides and oxides by H₂, the mean absolute error was 0.46 eV (20% of the mean size) in ωB97M-V, 0.55 (23%) in ωB97M(2) and 0.35 (15%) in CCSD(T). So ωB97M-V missed our pass mark (0.5 eV and 15%). On the 26 reactions by which the slabs' methods were checked, the mean absolute error was 0.72 eV (21% of the mean size) in ωB97M-V, 0.85 (25%) in ωB97M(2) and 0.32 (9.4%) in CCSD(T). On the 3 that burn ligands, the mean absolute error was 1.68 eV (2.7% of the mean size) in ωB97M-V, 1.68 (2.7%) in ωB97M(2) and 0.32 (2.1%) in CCSD(T) (on the 1 that gave a value). No scored case had Rh or Ir.", "enthalpy_at_25_°C_eV": {"CCSD(T)": 4.85, "ωB97M-V": 4.3, "ωB97M(2)": 5.18}}}, "doses": [{"dose": "NbI5", "sum": "NbI5(g) + 2 Si* → NbSi2(s) + 5 I*", "steps": [{"step": "NbI5(g) → NbI5*", "rev-vdW-DF2": [-3.54, 0.0, 3.5, 3.4, 3.4], "r²SCAN+rVV10": [-3.62, 0.0, 3.5, 3.4, 3.4], "optB88-vdW": [-3.32, 0.0, 3.5, 3.4, 3.4], "RPBE": [-1.53, 0.0, 3.5, 3.4, 3.4]}, {"step": "NbI5* → NbI4* + I*, with no saddle by assumption", "note": "Many starts of NbI5* fell apart as they relaxed on the learned potential PET-MAD, so the simulation lets it split and rejoin with no saddle, beside any path that has one. DFT didn't test that.", "reaction_energy_eV": {"rev-vdW-DF2": -1.44, "r²SCAN+rVV10": -1.86, "optB88-vdW": -1.37, "RPBE": -1.25}}, {"step": "NbI4* → NbI3* + I*", "rev-vdW-DF2": [-0.39, 0.19, 10.5, 10.8, 11.1], "r²SCAN+rVV10": [-0.34, 0.26, 9.7, 10.2, 10.6], "optB88-vdW": [-0.45, 0.19, 10.5, 10.9, 11.1], "RPBE": [-0.63, 0.19, 10.4, 10.8, 11.1], "bonds_at_the_saddle": "Nb–I 3.90 Å", "log10_prefactor": 12.5}, {"step": "NbI3* → NbI2* + I*", "rev-vdW-DF2": [-0.28, 0.22, 10.3, 10.7, 11.0], "r²SCAN+rVV10": [-0.14, 0.41, 8.3, 9.1, 9.6], "optB88-vdW": [-0.19, 0.25, 10.0, 10.5, 10.8], "RPBE": [0.03, 0.17, 10.8, 11.1, 11.3], "bonds_at_the_saddle": "Nb–I 3.44 Å", "log10_prefactor": 12.6}, {"step": "NbI2* → NbI* + I*", "rev-vdW-DF2": [0.16, 0.41, 8.4, 9.2, 9.7], "r²SCAN+rVV10": [0.03, 0.34, 9.2, 9.8, 10.2], "optB88-vdW": [0.14, 0.37, 8.8, 9.5, 10.0], "RPBE": [-0.37, 0.0, 13.0, 13.1, 13.1], "bonds_at_the_saddle": "Nb–I 3.42 Å", "log10_prefactor": 12.8}, {"step": "NbI* → Nb* + I*", "rev-vdW-DF2": [0.63, 0.78, 4.1, 5.5, 6.5], "r²SCAN+rVV10": [0.43, 0.81, 3.8, 5.3, 6.3], "optB88-vdW": [0.68, 0.83, 3.6, 5.1, 6.2], "RPBE": [0.87, 0.96, 2.1, 3.9, 5.2], "bonds_at_the_saddle": "Nb–I 3.80 Å", "log10_prefactor": 12.4}, {"step": "Nb* → Nb(s)", "reaction_energy_eV": {"rev-vdW-DF2": -0.3, "r²SCAN+rVV10": 0.05, "optB88-vdW": -0.34, "RPBE": -0.16}}, {"step": "1/2 Nb(s) + Si* → 1/2 NbSi2(s)", "times": "2", "reaction_energy_eV": {"rev-vdW-DF2": -0.68, "r²SCAN+rVV10": -0.78, "optB88-vdW": -0.56, "RPBE": -0.66}}]}, {"dose": "Si2Cl6", "sum": "Si2Cl6(g) → 2 SiCl* + 4 Cl*", "steps": [{"step": "Si2Cl6(g) → Si2Cl6*", "rev-vdW-DF2": [-0.52, 0.0, 4.7, 4.7, 4.4], "r²SCAN+rVV10": [-0.54, 0.0, 4.7, 4.7, 4.5], "optB88-vdW": [-0.67, 0.0, 4.7, 4.7, 4.6], "RPBE": [0.43, 0.43, -4.6, -3.6, -2.8]}, {"step": "Si2Cl6* → 2 SiCl3*", "note": "Its top isn't a converged saddle, but is held where a learned potential's was.", "rev-vdW-DF2": [-1.34, 0.3, 8.9, 9.5, 9.8], "r²SCAN+rVV10": [-1.13, 0.32, 8.7, 9.3, 9.7], "optB88-vdW": [-1.14, 0.35, 8.4, 9.0, 9.5], "RPBE": [-0.58, 0.64, 5.3, 6.5, 7.3], "log10_prefactor": 12.1}, {"step": "SiCl3* → SiCl2* + Cl*", "times": "2", "rev-vdW-DF2": [-0.39, 0.12, 11.2, 11.4, 11.6], "r²SCAN+rVV10": [-0.5, 0.15, 10.9, 11.1, 11.3], "optB88-vdW": [-0.38, 0.15, 10.9, 11.1, 11.3], "RPBE": [-0.44, 0.2, 10.4, 10.8, 11.0], "bonds_at_the_saddle": "Cl–Si 2.42 Å", "log10_prefactor": 12.5}, {"step": "SiCl2* → SiCl* + Cl*", "times": "2", "rev-vdW-DF2": [-0.88, 0.21, 10.2, 10.6, 10.9], "r²SCAN+rVV10": [-0.96, 0.3, 9.2, 9.8, 10.2], "optB88-vdW": [-0.76, 0.31, 9.1, 9.7, 10.1], "RPBE": [-0.69, 0.27, 9.6, 10.1, 10.4], "bonds_at_the_saddle": "Si–Cl 2.34 Å", "log10_prefactor": 12.4}]}, {"dose": "H2", "sum": "11/2 H2(g) + 2 SiCl* + 4 Cl* + 5 I* → 6 HCl(g) + 5 HI(g) + 2 Si*", "steps": [{"step": "H2(g) → H2*", "times": "11/2", "rev-vdW-DF2": [-0.23, 0.0, 5.5, 5.3, 5.2], "r²SCAN+rVV10": [-0.3, 0.0, 5.8, 5.7, 5.7], "optB88-vdW": [-0.16, 0.0, 4.9, 4.8, 4.7], "RPBE": [-0.02, 0.0, 3.3, 3.5, 3.6]}, {"step": "SiCl* → Cl* + Si*", "times": "2", "rev-vdW-DF2": [-0.1, 0.69, 5.3, 6.6, 7.5], "r²SCAN+rVV10": [-0.1, 0.89, 3.1, 4.8, 5.9], "optB88-vdW": [-0.16, 0.71, 5.1, 6.4, 7.3], "RPBE": [0.0, 0.83, 3.8, 5.3, 6.4], "bonds_at_the_saddle": "Si–Cl 2.62 Å", "log10_prefactor": 12.6}, {"step": "H2* → 2 H*", "times": "11/2", "note": "Its top is the highest of several saddles.", "rev-vdW-DF2": [-0.68, 0.67, 6.6, 7.8, 8.7], "r²SCAN+rVV10": [-0.78, 0.73, 6.0, 7.3, 8.3], "optB88-vdW": [-0.68, 0.63, 7.0, 8.2, 9.1], "RPBE": [-0.61, 0.65, 6.8, 8.0, 8.9], "bonds_at_the_saddle": "H–H 0.77 Å", "log10_prefactor": 13.7}, {"step": "Cl* + H* → HCl*", "times": "6", "rev-vdW-DF2": [1.67, 1.72, -4.6, -1.4, 0.9], "r²SCAN+rVV10": [1.86, 1.88, -6.3, -2.8, -0.3], "optB88-vdW": [1.62, 1.7, -4.4, -1.2, 1.0], "RPBE": [1.36, 1.48, -2.0, 0.8, 2.7], "bonds_at_the_saddle": "Cl–H 1.36 Å", "log10_prefactor": 13.7}, {"step": "HCl* → HCl(g)", "times": "6", "rev-vdW-DF2": [0.23, 0.23, 11.8, 12.1, 12.3], "r²SCAN+rVV10": [0.23, 0.23, 11.9, 12.1, 12.3], "optB88-vdW": [0.27, 0.27, 11.4, 11.8, 12.0], "RPBE": [-0.02, 0.0, 13.0, 13.1, 13.1], "log10_prefactor": 14.1}, {"step": "H* + I* → HI*", "times": "5", "rev-vdW-DF2": [1.76, 1.87, -5.8, -2.4, 0.0], "r²SCAN+rVV10": [1.95, 1.95, -6.8, -3.1, -0.5], "optB88-vdW": [1.74, 1.84, -5.5, -2.2, 0.2], "RPBE": [1.63, 1.8, -5.1, -1.8, 0.5], "bonds_at_the_saddle": "I–H 1.71 Å", "log10_prefactor": 14.0}, {"step": "HI* → HI(g)", "times": "5", "rev-vdW-DF2": [0.38, 0.38, 11.3, 11.9, 12.2], "r²SCAN+rVV10": [0.39, 0.39, 11.2, 11.8, 12.1], "optB88-vdW": [0.38, 0.38, 11.3, 11.9, 12.2], "RPBE": [-0.09, 0.0, 13.0, 13.1, 13.1], "log10_prefactor": 15.2}]}]}, "competing_reactions": {"fastest_steps_of_each_reactant_and_ligand": {"NbI5*": [{"step": "NbI5* → NbI4* + I*", "note": "In DFT further bonds parted beyond its top.", "rev-vdW-DF2": [-1.44, 0.07, 12.0, 12.1, 12.2], "r²SCAN+rVV10": [-1.86, 0.05, 12.1, 12.2, 12.3], "optB88-vdW": [-1.37, 0.08, 11.8, 12.0, 12.1], "RPBE": [-1.25, 0.29, 9.6, 10.2, 10.5], "bonds_at_the_saddle": "Nb–I 3.54 Å", "log10_prefactor": 12.7}, {"step": "NbI5* + SiCl3* → NbI4* + SiCl3I*", "note": "In DFT further bonds parted beyond its top.", "rev-vdW-DF2": [-0.01, 0.45, 7.6, 8.5, 9.0], "r²SCAN+rVV10": [-0.47, 0.42, 8.0, 8.7, 9.3], "optB88-vdW": [-0.03, 0.55, 6.5, 7.6, 8.3], "RPBE": [-0.29, 0.74, 4.5, 5.9, 6.9], "bonds_at_the_saddle": "Nb–I 3.35 Å, I–Si 3.26 Å", "log10_prefactor": 12.4}, {"step": "NbI5* + Si* → NbI4* + SiI*", "note": "Its top isn't a converged saddle, but is held where a learned potential's was.", "rev-vdW-DF2": [-1.19, 0.6, 6.4, 7.5, 8.3], "r²SCAN+rVV10": [-1.6, 0.66, 5.7, 7.0, 7.8], "optB88-vdW": [-1.08, 0.6, 6.4, 7.5, 8.3], "RPBE": [-1.1, 0.83, 3.9, 5.5, 6.5], "log10_prefactor": 12.8}, {"step": "NbI5* → NbI5(g)", "rev-vdW-DF2": [3.54, 3.54, -18.7, -12.3, -7.9], "r²SCAN+rVV10": [3.62, 3.62, -19.5, -13.0, -8.4], "optB88-vdW": [3.32, 3.32, -16.3, -10.4, -6.2], "RPBE": [1.53, 1.53, 2.8, 5.4, 7.2], "log10_prefactor": 18.8}], "Si2Cl6*": [{"step": "Si2Cl6* → Si2Cl6(g)", "rev-vdW-DF2": [0.52, 0.52, 12.1, 12.9, 13.1], "r²SCAN+rVV10": [0.54, 0.54, 11.9, 12.7, 13.1], "optB88-vdW": [0.67, 0.67, 10.5, 11.6, 12.3], "RPBE": [-0.43, 0.0, 13.0, 13.1, 13.1], "log10_prefactor": 17.5}, {"step": "Si2Cl6* → SiCl2SiCl3* + Cl*", "rev-vdW-DF2": [-1.35, 0.29, 9.2, 9.7, 10.1], "r²SCAN+rVV10": [-1.31, 0.4, 7.9, 8.7, 9.2], "optB88-vdW": [-1.23, 0.33, 8.7, 9.3, 9.7], "RPBE": [-0.79, 0.71, 4.7, 6.0, 6.9], "bonds_at_the_saddle": "Si–Cl 2.21 Å", "log10_prefactor": 12.2}, {"step": "Si2Cl6* → 2 SiCl3*", "values": "as above"}], "H2*": [{"step": "H2* → H2(g)", "rev-vdW-DF2": [0.23, 0.23, 13.0, 13.1, 13.1], "r²SCAN+rVV10": [0.3, 0.3, 12.4, 12.8, 13.1], "optB88-vdW": [0.16, 0.16, 13.0, 13.1, 13.1], "RPBE": [0.02, 0.02, 13.0, 13.1, 13.1], "log10_prefactor": 15.1}, {"step": "H2* → 2 H*", "values": "as above"}, {"step": "H2* + I* → HI* + H*", "rev-vdW-DF2": [1.09, 1.43, -1.1, 1.4, 3.2], "r²SCAN+rVV10": [1.16, 1.5, -1.9, 0.8, 2.7], "optB88-vdW": [1.05, 1.41, -0.9, 1.6, 3.4], "RPBE": [1.01, 1.46, -1.4, 1.1, 3.0], "bonds_at_the_saddle": "H–H 1.44 Å, H–I 1.74 Å", "log10_prefactor": 14.0}]}, "the_precursor_alone": {"about": "One dose and purge of the precursor on the clean face at 400 °C, in rev-vdW-DF2's simulation.", "gases_given_off_less_taken_up_per_nm2": {"NbI4(g)": 940, "NbI5(g)": -940, "I(g)": 870, "SiI4(g)": 10, "I2(g)": 0.17}, "left_on_each_nm2": {"I*": 5.4}, "doubt": "For its gases to leave at 400 °C, the model's crowding has to weaken their binding: NbI4's by at least 1.5 eV. On a real face they may stay, or react in another way.", "one_of_its_routes": "NbI5(g) → NbI4(g) + I(g)", "steps": [{"step": "NbI5(g) → NbI5*", "values": "as above"}, {"step": "NbI5* → NbI4* + I*, with no saddle by assumption", "values": "as above"}, {"step": "NbI4* → NbI4(g)", "rev-vdW-DF2": [4.17, 4.17, -25.0, -17.5, -12.2], "r²SCAN+rVV10": [4.41, 4.41, -27.6, -19.6, -14.0], "optB88-vdW": [3.91, 3.91, -22.3, -15.2, -10.3], "RPBE": [2.09, 2.09, -2.8, 0.8, 3.4], "log10_prefactor": 19.2}, {"step": "I* → I(g)", "rev-vdW-DF2": [2.82, 2.82, -15.5, -10.4, -6.7], "r²SCAN+rVV10": [2.89, 2.89, -16.3, -11.0, -7.3], "optB88-vdW": [2.77, 2.77, -15.0, -9.9, -6.4], "RPBE": [2.25, 2.25, -9.5, -5.4, -2.5], "log10_prefactor": 14.4}]}, "by_thermodynamics": {"about": "Each reactant's most favourable overall reaction by itself or with the film, whatever its rate, among the calculated solids and this network's gases, by rev-vdW-DF2's free energy at 300 °C.", "NbI5": {"reaction": "1.321 NbSi2(s) + NbI5(g) → 0.4643 Nb5Si3(s) + 5/4 SiI4(g)", "electronic energy, and free energy at 200, 300 and 400 °C with each gas at 1 bar, in eV": {"rev-vdW-DF2": [-0.12, -0.29, -0.32, -0.35], "r²SCAN+rVV10": [-0.27, -0.43, -0.46, -0.5], "optB88-vdW": [-0.13, -0.3, -0.33, -0.36], "RPBE": [-0.25, -0.42, -0.45, -0.48]}, "agreement": "The functionals agree on the sign at 300 °C, where they differ by up to 0.14 eV, or 36% of its mean size."}, "Si2Cl6": {"reaction": "Si2Cl6(g) → 1/2 Si(s) + 3/2 SiCl4(g)", "electronic energy, and free energy at 200, 300 and 400 °C with each gas at 1 bar, in eV": {"rev-vdW-DF2": [-0.11, -0.37, -0.41, -0.46], "r²SCAN+rVV10": [-0.16, -0.42, -0.46, -0.51], "optB88-vdW": [-0.07, -0.33, -0.38, -0.42], "RPBE": [-0.11, -0.38, -0.42, -0.47]}, "agreement": "The functionals agree on the sign at 300 °C, where they differ by up to 0.08 eV, or 19% of its mean size."}, "H2": "none"}, "decomposition_in_the_gas": {"method": "Single points in Gaussian bases in our DFT code, on PBE0-D3(BJ) structures, for the single steps that a search with the learned potential OrbMol-v2 found likeliest. Saddles have transition-state theory's rates, and bonds that break without one a ceiling, from rejoining at every collision. The rates are for 10 Pa of the vapour in 100 Pa of N2, and are forward ones alone, so less is lost where the products rejoin. Surfaces, chains and routes of several steps aren't counted, and can be far faster. Against 5 measured rates of silanes' and aluminium alkyls' eliminations at high pressure, the rates were off by a mean factor of 18.1 in ωB97M-V, 19.8 in PBE0-D3(BJ) and 86.0 in r²SCAN-D4. As free-energy barriers, in ωB97M-V, 8 differences between them of over 0.2 eV (0.68 on average) were 29% off, and 100% had the right sign. So ωB97M-V missed our pass mark (tenfold, with differences under 50% off and 85% right in sign). No transition metal's rate was checked, nor the slowing at low pressure. These rates aren't in the simulation.", "NbI5": {"fastest_at_400_°C": "NbI5 → NbI4 + I", "doubts": ["Some of these results are doubtful; see the notes after them."], "log10 of a ceiling on the calculated channels' forward rate per second at 200, 300 and 400 °C": {"ωB97M-V": [3.8, 4.8, 5.5], "PBE0-D3(BJ)": [0.9, 2.7, 3.9], "r²SCAN-D4": [0.4, 2.3, 3.6], "ωB97M(2)": [0.5, 2.4, 3.6], "CCSD(T)": [1.1, 2.9, 4.0]}, "notes_on_the_results": {"doubts": ["ωB97M-V's energy of NbI5 → NbI4 + I is 37 kJ/mol below CCSD(T)'s 159 (both electronic), so the main value is unsure."]}}, "Si2Cl6": {"fastest_at_400_°C": "Si2Cl6 → SiCl4 + SiCl2", "log10 of the calculated channels' forward rate per second at 200, 300 and 400 °C": {"ωB97M-V": [-7.2, -3.5, -1.0], "PBE0-D3(BJ)": [-7.7, -3.9, -1.3], "r²SCAN-D4": [-7.7, -4.0, -1.3], "ωB97M(2)": [-8.3, -4.4, -1.7], "CCSD(T)": [-8.8, -4.8, -2.1]}}, "H2": {"fastest_at_400_°C": "H2 → 2 H", "log10 of a ceiling on the calculated channels' forward rate per second at 200, 300 and 400 °C": {"ωB97M-V": [-39.8, -31.6, -25.8], "PBE0-D3(BJ)": [-38.0, -30.1, -24.5], "r²SCAN-D4": [-39.4, -31.3, -25.6], "ωB97M(2)": [-39.8, -31.6, -25.8], "CCSD(T)": [-40.2, -31.9, -26.1]}}}}, "simulated_growth": {"about": "Simulated every 25 °C. Growth is the metal's atoms a nm² in the last cycle, and counts from 0.15. It's unlimited, as in chemical vapour deposition, if it's over 30 or if a dose of the precursor by itself still deposits over a quarter as much after 200 to 1,900 s of it, on the shared steps, which lack any traps or routes that this cycle's add. That deposit may then still be changing, by tenfold or more. What one reactant deposits otherwise is named at about that share, and etching is a net loss of the metal. Such rates assume an endless supply of gas. Self-limited growth needn't be saturated, since the cycle may clear the residues that stop a reactant by itself. A window is where growth is self-limited, the metal's share of the deposit is within 9 at.% of the film's, the precursor doesn't go on depositing with its residues, and no foreign solid is named. One is named only if it's favoured at the end of every dose (in unlimited growth, of the precursor's), among the elements and the incomplete set of compounds, nearly all binary, that were calculated. The face also has to hold over one atom a nm² of each of its foreign elements, even if only in whole ligands, so a solid may be favoured within a window too. Of several, the one that gains most for each of its atoms is named, though another may be more stable. All four functionals put every checked deposition from a halide, a carbonyl or RuO4 too far uphill, by about half of its enthalpy's mean size, so a lack of growth, or etching, may be false even where they agree.", "doubt": "NbI4 leaves as fast as its vapour pressure in the model allows at 75 to 125 °C in rev-vdW-DF2; 75 °C in r²SCAN+rVV10; 125 to 200 °C in optB88-vdW. That rate is an upper bound, and the pressure can be several powers of ten off, so any etching, onset or end of growth there is unsure. In rev-vdW-DF2 NbI5's dose is over 10,000 times its vapour pressure at 50 to 75 °C, so it would probably just condense there. The model doesn't let it, so any growth there may be false. In rev-vdW-DF2 at 175 to 400 °C a dose converts or removes nearly all of the main solid in the one layer within reach, so with a deeper reach it might go on. Near or below the simulated amounts of I*, DFT's layers rebuild the face or react, so their saturation is unsure, and a real face may go on reacting.", "rev-vdW-DF2": {"outcomes": {"50 to 100 °C": "no growth of NbSi2", "125 to 150 °C": "etching", "175 to 650 °C": "etching; a dose converts or removes nearly all of the main solid within reach, so the amounts may depend on that assumed depth"}, "°C": [100, 150, 200, 250, 300, 350, 400], "Nb in a cycle": [-0.074, -0.75, -5.0, -5.0, -5.0, -5.0, -5.0], "Si in a cycle": [-0.15, -1.5, -10, -10, -10, -10, -10], "Nb from the precursor alone": ["etches all within reach", "etches all within reach", "etches all within reach", "etches all within reach", "etches all within reach", "etches all within reach", "etches all within reach"], "still_changing_in_the_last_cycle": "75 and 175 °C", "at_100_°C_where_the_cycles_give_no_growth": {"left_on_each_nm2": {"Cl*": 4.3, "H*": 2.0, "NbI3*": 1.8, "I*": 1.3}}}, "r²SCAN+rVV10": {"outcomes": {"50 to 75 °C": "no growth of NbSi2", "100 to 125 °C": "no growth of NbSi2, with solid Nb3I8 favoured", "150 to 200 °C": "etching", "225 to 650 °C": "etching; a dose converts or removes nearly all of the main solid within reach, so the amounts may depend on that assumed depth"}, "°C": [100, 150, 200, 250, 300, 350, 400], "Nb in a cycle": [0, -0.69, -0.9, -5.0, -5.0, -5.0, -5.0], "Si in a cycle": [0, -1.4, -1.8, -10, -10, -10, -10], "Nb from the precursor alone": [0, "etches all within reach", "etches all within reach", "etches all within reach", "etches all within reach", "etches all within reach", "etches all within reach"], "still_changing_in_the_last_cycle": "225 °C", "where_the_film_loses_almost_only_Si,_which_can't_last": "75 °C", "at_125_°C_where_the_cycles_give_no_growth": {"left_on_each_nm2": {"I*": 6.7, "Cl*": 4.1, "H*": 2.1, "NbCl3*": 0.11}}}, "optB88-vdW": {"outcomes": {"50 to 150 °C": "no growth of NbSi2", "175 °C": "etching", "200 to 650 °C": "etching; a dose converts or removes nearly all of the main solid within reach, so the amounts may depend on that assumed depth"}, "°C": [100, 150, 200, 250, 300, 350, 400], "Nb in a cycle": [0, -0.093, -5.0, -5.0, -5.0, -5.0, -5.0], "Si in a cycle": [0, -0.19, -10, -10, -10, -10, -10], "Nb from the precursor alone": [0, "etches all within reach", "etches all within reach", "etches all within reach", "etches all within reach", "etches all within reach", "etches all within reach"], "still_changing_in_the_last_cycle": "75 to 100 °C", "earlier_cycles_that_did_grow_where_the_last_doesn't,_if_ten_or_more": {"125 °C": 14}, "at_150_°C_where_the_cycles_give_no_growth": {"left_on_each_nm2": {"NbI3*": 2.2, "NbCl3*": 2.0, "H*": 1.9, "Cl*": 1.5}}}, "RPBE": {"outcomes": {"50 to 75 °C": "etching", "100 to 650 °C": "etching; a dose converts or removes nearly all of the main solid within reach, so the amounts may depend on that assumed depth"}, "°C": [100, 150, 200, 250, 300, 350, 400], "Nb in a cycle": [-3.0, -5.0, -5.0, -5.0, -5.0, -5.0, -5.0], "Si in a cycle": [-6.0, -10, -10, -10, -10, -10, -10], "Nb from the precursor alone": ["etches all within reach", "etches all within reach", "etches all within reach", "etches all within reach", "etches all within reach", "etches all within reach", "etches all within reach"]}, "rev-vdW-DF2, if every adsorbate crowds every other": {"50 to 75 °C": "no growth of NbSi2", "100 to 125 °C": "no growth of NbSi2, with solid NbI4 favoured", "150 to 175 °C": "no growth of NbSi2, with solid Nb3I8 favoured", "200 to 275 °C": "etching", "300 to 650 °C": "etching; a dose converts or removes nearly all of the main solid within reach, so the amounts may depend on that assumed depth"}, "rev-vdW-DF2, if a metal atom can join or leave the film with one halogen, as at a kink": {"50 °C": "no growth of NbSi2, with solid Nb3I8 favoured", "75 to 100 °C": "no growth of NbSi2", "125 °C": "etching", "150 to 650 °C": "etching; a dose converts or removes nearly all of the main solid within reach, so the amounts may depend on that assumed depth"}}, "one_simulated_cycle": {"about": "Cycle 6 of rev-vdW-DF2's simulation at 400 °C, on each nm². Only the largest amounts are given.", "doses": [{"dose": "NbI5", "gases_given_off_less_taken_up": {"NbI4(g)": 940, "NbI5(g)": -940, "I(g)": 870, "SiI4(g)": 11, "I2(g)": 0.17, "SiI2(g)": 0.0092}, "left_after_its_purge": {"I*": 5.4, "Cl*": 0.39}, "change_in_solids": {"NbSi2(s)": -5.0}}, {"dose": "Si2Cl6", "gases_given_off_less_taken_up": {"Si2Cl6(g)": -0.65, "SiCl2(g)": 0.21}, "left_after_its_purge": {"I*": 5.2, "Cl*": 3.5, "Si*": 0.62, "SiCl*": 0.32, "SiI*": 0.14}, "change_in_solids": {}}, {"dose": "H2", "gases_given_off_less_taken_up": {"HCl(g)": 3.5, "H2(g)": -2.7, "HI(g)": 2.0}, "left_after_its_purge": {"I*": 3.4, "Si*": 1.1, "Cl*": 0.39}, "change_in_solids": {}}]}, "simulated_window_up_to_400_°C": {"rev-vdW-DF2": "none", "r²SCAN+rVV10": "none", "optB88-vdW": "none", "RPBE": "none", "agreement": "No functional has one.", "rev-vdW-DF2, if every adsorbate crowds every other": "none", "rev-vdW-DF2, if a metal atom can join or leave the film with one halogen, as at a kink": "none"}}